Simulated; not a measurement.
{"formula": "YIr3Cu2", "space_group": "P6/mmm", "property": "magnetic ground state among collinear orders", "method": {"name": "r²SCAN", "program": "dft", "known_error": "On metals with no moment on V to Ni or in an f shell in our tests, it told rightly whether a magnet has a net moment or is an antiferromagnet in 4 of 7, gave moments to 7 of 18 that have no magnetic order, and made weak magnets' moments several times too large. Its competing phases and elements may have used any of our builds. Put on one zero, their energies agreed within 0.13 meV per atom in nine of ten, but about one magnetic run in fifty ended in another state."}, "notes": ["The moments are spins alone, and a site's is that within a sphere whose radius is about 0.4 of its atom's shortest bond.", "The values with spin–orbit coupling rest on a further run, with no atom moved and the spins started along c. All the others leave it out."], "caution": "Some of these results are doubtful; see the notes after them.", "values": {"magnetic_order": "antiferromagnetic", "kind_of_order_is_decided_in_this_method": false, "net_moment_μB_per_formula_unit": 0.0, "site_moments_μB": {"Ir": [0.24, -0.24]}, "with_spin_orbit": {"sizes_of_spin_moments_μB": {"Ir": 0.0}}, "without_it_on_the_same_k_points": {"sizes_of_spin_moments_μB": {"Ir": 0.24}}, "list_of_orders": [{"order": "the ground state's order (spins opposed in all of the Ir–Ir pairs at 4.04 Å)", "energy_meV_per_magnetic_atom": -3.1}, {"order": "no moments", "energy_meV_per_magnetic_atom": 0}]}, "structure": {"cell": {"a": 5.251, "c": 4.044}, "sites": [["Y", "1a", 0, 0, 0], ["Ir", "3g", 0.5, 0, 0.5], ["Cu", "2c", "1/3", "2/3", 0]], "relaxed_in": "r²SCAN", "starting_structure": "a calculated one from the Alexandria database"}, "ground_state": {"method": "r²SCAN", "program": "dft", "energy_above_hull_meV_per_atom": 107}, "notes_on_the_results": {"notes": ["By their coarse meshes of k-points, the list's energies can be several meV off.", "The magnetic order is undecided, since the lowest states are too close to rank with confidence. The values are for one of them. Spins are parallel out to 2.63 Å, and opposed in all of the Ir–Ir pairs at 4.04 Å and in none at 4.55 Å. The spins form alternating (001) layers, 4.0 Å apart. Only some starts reach its moments, and DFT often gives such a metal moments that the real one lacks, so this one's may not be real.", "This is the lowest state found from eight collinear starts. The list's distances and energies, per Ir, are from rougher runs with fewer k-points, on the structure relaxed from parallel spins. With the two compared states relaxed and with the full k-points, this state lies 3.1 meV per Ir below the state without moments.", "The moments vanish in a run with spin–orbit coupling, so the magnetic order that is given may exist only without it."]}}